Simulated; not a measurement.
{"formula": "Rb2AgGdCl6", "space_group": "Fm-3m", "property": "Bader charges", "method": {"name": "r²SCAN+rVV10, with Bader's analysis of the density", "program": "our DFT code", "known_error": "In our tests on over 100 crystals, our DFT code's and VASP's mean charges of an element differed by 0.01 e in the median, and by about 0.3 e at most, in perchlorates, where our DFT code's match a calculation with all the electrons."}, "notes": ["A Bader charge is not an oxidation state: in a salt it's usually smaller, and in an alloy it also counts how the atoms share the space.", "Our own script averages the atoms' charges, and gives any maximum of the density on a bond between two like atoms of a non-metal or metalloid to those atoms.", "The remaining notes are on the crystal's structure and ground state.", "The gap of a halide in r²SCAN+rVV10 is typically 25 to 35% too narrow, by our tests.", "r²SCAN+rVV10 can choose the wrong magnetic order, or give one to a crystal that really has none."], "caution": "The crystal's structure or ground state is in some doubt; see the notes after the results.", "structure": {"cell": {"a": 10.606}, "sites": [["Rb", "8c", 0.25, 0.25, 0.25], ["Ag", "4a", 0, 0, 0], ["Gd", "4b", 0.5, 0.5, 0.5], ["Cl", "24e", 0.2515, 0, 0]], "relaxed_in": "r²SCAN+rVV10", "starting_structure": "a calculated one from the Materials Project"}, "values": {"mean_charges_e": {"Rb": 0.9, "Ag": 0.65, "Gd": 2.06, "Cl": -0.75}, "mean_basin_volumes_Å3": {"Rb": 31.4, "Ag": 18.1, "Gd": 15.6, "Cl": 33.5}}, "ground_state": {"method": "r²SCAN+rVV10", "program": "our DFT code", "energy_above_hull_meV_per_atom": 42, "magnetic_order": "ferromagnetic", "kind_of_order_is_decided_in_this_method": false}, "notes_on_the_results": {"notes": ["The remaining notes are on the crystal's structure and ground state.", "The magnetic order is undecided, since the lowest states are too close to rank with confidence. The spins lie 7.5 Å or more apart and hardly couple, so they would be paramagnetic at all but the lowest temperatures."]}, "run_times": {"this_property": ["Our DFT code, r²SCAN+rVV10 single point with Bader charges (10 atoms, 128 k-points, spin-polarised): 91 s on 4 vCPUs (Intel Xeon)."]}}